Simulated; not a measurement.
{"title": "On bare CaO(100), BCl₃ converts the oxide: one Ca atom leaves with Cl ligands, and the rest of the reagent stays", "sort": "conversion", "process": "A model of a step in thermal atomic layer etching. Materials and reagents are varied systematically, so this pair needn't be a known or workable etch.", "surface": "bare CaO(100). The reacting atom is one of the top Ca atoms, chosen for its low coordination. It starts with 5 O as neighbours.", "notation": "Each energy is that of its equation's right side less the left, so it's negative where energy is released. What isn't in square brackets is a gas.", "series": [{"series": "On oxides, BCl₃ converts the oxide: a metal atom leaves with Cl ligands, and the rest of the reagent stays", "what_changes": "the surface", "here": "bare CaO(100)"}, {"series": "On the (100) face of a rock-salt oxide, BCl₃ converts the oxide: a metal atom leaves with Cl ligands, and the rest of the reagent stays", "what_changes": "the compound", "here": "CaO"}, {"series": "On bare CaO(100), a reagent converts the oxide: one Ca atom leaves with Cl ligands, and the rest of the reagent stays", "what_changes": "the reagent", "here": "BCl₃"}, {"series": "On bare CaO(100), MCl₃ converts the oxide: one Ca atom leaves with Cl ligands, and the rest of the reagent stays", "what_changes": "the central atom M", "here": "B"}], "method": {"slab": "The slab was cut from the crystal, at r²SCAN+rVV10's lattice, as a stoichiometric and nonpolar one whose ending the learned potential PET-MAD chose. Both its sides were relaxed in r²SCAN+rVV10 before its lowest atoms were held. For this record DFT relaxed all but the 24 held atoms of the slab's 96 (Ca₄₈O₄₈), in a periodic cell of 12.19 by 12.19 Å at 67° (1.37 nm²) that is 27.5 Å high.", "dft": "Plane-wave PAW DFT in our DFT code, with a cutoff of 570 eV (around which the plane waves fade out), the Γ point alone, Gaussian smearing of 0.02 eV and a dipole correction. Each gas is one molecule in a box, at the same cutoff. Structures were converged on r²SCAN+rVV10's own forces, to 0.03 eV/Å unless a doubt says otherwise, by our optimiser, in which a learned potential only chooses the next point. Each energy is then a single point with a search for lower electronic states, magnetic ones included. The values in HSE06-D3(BJ), rev-vdW-DF2, RPBE and ωB97M-V are such single points on r²SCAN+rVV10's structures, and not those methods' own minima or saddles. RPBE has no dispersion term, so can put a state that dispersion binds, as it does a large adsorbed molecule, far too high.", "search": "Each changed surface was searched with the potential PET-MAD-S 1.6, learned from r²SCAN without spin, with D3(BJ) added, in 432 relaxations from random starts, short hot dynamics, ligands placed anew and hops of anions. Only forms in which every ligand is whole and bonded to some metal atom or the new centre, and no other metal atom has moved by over 1.6 Å, were counted. Those counts include a deeper search, from new starts and with more moves of anions, for the surface with 1 B in place of its Ca atom, and 1 Cl adsorbed. Molecules' shapes and spins were searched with the learned potential OrbMol-v2. DFT relaxed the lowest one or few of each, and its own lowest is given. A lower form may exist."}, "known_errors": ["This sort of step hasn't been checked against measurements on surfaces.", "A search with twice the effort and another seed led DFT to a form of one of the changed surfaces over 0.1 eV lower in 11 of 46 repeated cases (by up to 1.33 eV). Those repeats were made without any deeper search. On halides, slabs with 1.5 to 2.1 times the atoms changed 12 cases' energies by 0.076 eV on average (2.1% of their mean size), and by at most 0.22. VASP, on the same structures and where it found the same total moments, changed 26 cases' energies by 0.035 eV on average (1.3% of their mean size), and by at most 0.18. A finer k-mesh changed 24 cases' energies by 0.007 eV on average (0.2% of their mean size), and by at most 0.08.", "With two or more ligands on the atom, one search alone can miss a far lower form. ", "Molecules and crystals passed our check of the changes between like cases, against measured or tabulated enthalpies, which include the vibrations that these energies lack. r²SCAN+rVV10's mean errors, with their shares of the enthalpies' mean size, were 0.17 eV (5%) for 19 sublimations of halides, 0.10 eV (9%) for 13 gaseous dimers and adducts, 0.31 eV (33%) for 9 gas reactions that each exchange two to four F for Cl (half of it from InF₃ alone) and 0.33 eV (35%) for 4 reactions that form gaseous acetylacetonates. In the first two groups its values mostly lie above the enthalpies. On r²SCAN+rVV10's structures the four shares were 4, 8, 50 and 52% in HSE06-D3(BJ); 11, 10, 39 and 46% in rev-vdW-DF2; 43, 42, 41 and 53% in RPBE; 4, 5, 35 and 24% in ωB97M-V.", "Energies are electronic ones, extrapolated to no smearing, with no zero-point, thermal or entropy terms and no spin–orbit coupling. They hold for this slab and coverage, and the slab's size wasn't varied for this case.", "These are differences between minima. No barrier was calculated, nor any decomposition of the ligands, and each gas is the one written molecule, though some would condense or form larger ones.", "A conversion counts from the free reagent and the bare surface, so it includes the binding of all that stays. The merely adsorbed reagent may lie far lower, so a negative value doesn't show that the oxide is etched."], "values": [{"quantity": "energy of the conversion", "definition": "[the starting surface] + BCl₃ → [the surface with 1 B in place of its Ca atom, and 1 Cl adsorbed] + CaCl₂", "eV": {"r²SCAN+rVV10": -1.2, "HSE06-D3(BJ)": -1.19, "rev-vdW-DF2": -1.01, "RPBE": -1.48, "ωB97M-V": -1.29}, "agreement": "The 4 methods with dispersion agree on the sign, and span 0.28 eV, or 23% of r²SCAN+rVV10's value. RPBE, without dispersion, has the same sign as r²SCAN+rVV10."}], "states": {"about": "All of these are r²SCAN+rVV10's, unless a key names another method. An atom's number is its place in the cell, and a bonded neighbour is any atom within about 1.3 times the sum of the covalent radii. A slab's gap and edges are those of the whole thin slab at its k-points, surface states and underside included, so they aren't the material's own. Where a molecule has no bound empty level, its LUMO is a state of its box. The dipole is the whole cell's, and is positive where its positive end is on top. Numbers differ from state to state. Positions are those of the reacting atom, its ligands and their bonded neighbours, or of the atoms around a vacancy, with the vacuum along +z.", "each": [{"state": "the starting surface", "formula": "Ca₄₈O₄₈", "bonded_neighbours_Å": {"Ca41": "O55 2.35, O77 2.39, O81 2.39, O76 2.39, O79 2.39"}, "bonds_that_tie_it_to_the_surface_Å": {"Ca41": [2.35, 2.39, 2.39, 2.39, 2.39]}, "bader_charges_e": {"Ca41": 1.54}, "gap_eV": {"r²SCAN+rVV10": 3.33, "HSE06-D3(BJ)": 4.01}, "band_edges_from_the_vacuum_eV": {"r²SCAN+rVV10": {"highest_filled": -4.25, "lowest_empty": -0.92}, "HSE06-D3(BJ)": {"highest_filled": -4.85, "lowest_empty": -0.83}}, "dipole_e_Å": 0.01, "positions_Å": "Ca41 8.44 5.63 13.12; O55 8.44 5.63 10.77; O76 10.78 5.16 13.09; O77 8.91 7.97 13.09; O79 7.97 3.28 13.09; O81 6.09 6.09 13.09"}, {"state": "BCl₃", "formula": "BCl₃", "bonded_neighbours_Å": {"B1": "Cl4 1.74, Cl3 1.74, Cl2 1.74"}, "bader_charges_e": {"B1": 2.12, "Cl4": -0.71}}, {"state": "the surface with 1 B in place of its Ca atom, and 1 Cl adsorbed", "formula": "Ca₄₇BO₄₈Cl", "other_starts_relaxed_by_dft_lie_higher_by_eV": [0.04, 0.38, 0.45], "bonded_neighbours_Å": {"B96": "O78 1.37, O75 1.39, O54 1.44, Ca21 2.60, Ca24 2.65, Ca41 2.79"}, "bonds_that_tie_it_to_the_surface_Å": {"B96": [1.37, 1.39, 1.44]}, "ligands'_bonds_to_metal_atoms_Å": ["Cl: Cl97–Ca41 2.89, Cl97–Ca42 2.70"], "bader_charges_e": {"B96": 2.38, "Cl97": -0.86}, "gap_eV": {"r²SCAN+rVV10": 3.21, "HSE06-D3(BJ)": 3.87}, "band_edges_from_the_vacuum_eV": {"r²SCAN+rVV10": {"highest_filled": -5.21, "lowest_empty": -2.0}, "HSE06-D3(BJ)": {"highest_filled": -5.85, "lowest_empty": -1.98}}, "dipole_e_Å": -0.85, "positions_Å": "Ca21 10.90 5.14 10.62; Ca24 7.93 3.17 10.62; Ca41 10.20 2.72 13.30; Ca42 7.46 0.80 13.27; O54 8.56 5.57 11.02; O75 10.18 5.22 12.82; O78 8.14 3.95 12.75; B96 8.91 4.99 12.29; Cl97 8.26 2.27 15.39"}, {"state": "CaCl₂", "formula": "CaCl₂", "bonded_neighbours_Å": {"Ca1": "Cl2 2.46, Cl3 2.46"}, "bader_charges_e": {"Ca1": 1.63, "Cl2": -0.82, "Cl3": -0.82}, "homo_lumo_gap_eV": {"r²SCAN+rVV10": 5.06, "HSE06-D3(BJ)": 5.44}, "positions_Å": "Ca1 8.01 8.01 8.50; Cl2 9.65 7.06 6.94; Cl3 6.36 8.93 10.07"}]}, "run_times": ["r²SCAN+rVV10 relaxation in our DFT code, with the learned potential PET-MAD choosing the steps, 5 runs (96 to 97 atoms): 33 to 80 s each on 16 vCPUs (AMD EPYC, Intel Xeon).", "r²SCAN+rVV10 single point in our DFT code, with a search for lower electronic states, 5 runs (96 to 97 atoms): 51 to 188 s each on 16 vCPUs (AMD EPYC, Intel Xeon).", "search for low forms with the learned potential PET-MAD and D3(BJ), 4 runs (97 atoms): 811 to 1,741 s each on 16 vCPUs (AMD EPYC, Intel Xeon).", "search for low forms with the learned potential PET-MAD and D3(BJ) (96 atoms): 1,881 s on 32 vCPUs (AMD EPYC).", "rev-vdW-DF2 single point in our DFT code, with a search for lower electronic states, 2 runs (96 to 97 atoms): 46 to 135 s each on 16 vCPUs (AMD EPYC, Intel Xeon).", "RPBE single point in our DFT code, with a search for lower electronic states, 2 runs (96 to 97 atoms): 28 to 46 s each on 16 vCPUs (AMD EPYC).", "HSE06-D3(BJ) single point in our DFT code, with a search for lower electronic states (96 atoms): 23 s on one H200.", "ωB97M-V single point in our DFT code, with a search for lower electronic states (96 atoms): 26 s on one H200.", "search for a molecule's low forms with the learned potential OrbMol-v2, 2 runs (3 to 4 atoms): 7 to 10 s each on 8 vCPUs (AMD EPYC).", "r²SCAN+rVV10 relaxation of a molecule in our DFT code, with the learned potential OrbMol-v2 choosing the steps, 2 runs (3 to 4 atoms): 14 to 28 s each on 16 vCPUs (AMD EPYC).", "r²SCAN+rVV10 single point of a molecule in our DFT code, with a search for lower electronic states, 2 runs (3 to 4 atoms): 34 to 36 s each on 8 vCPUs (AMD EPYC).", "rev-vdW-DF2 single point of a molecule in our DFT code, with a search for lower electronic states, 2 runs (3 to 4 atoms): 20 to 26 s each on 8 vCPUs (AMD EPYC).", "RPBE single point of a molecule in our DFT code, with a search for lower electronic states, 2 runs (3 to 4 atoms): 11 to 15 s each on 8 vCPUs (AMD EPYC).", "HSE06-D3(BJ) single point of a molecule in our DFT code, with a search for lower electronic states, 2 runs (3 to 4 atoms): 23 to 29 s each on 8 vCPUs (AMD EPYC).", "ωB97M-V single point of a molecule in our DFT code, with a search for lower electronic states, 2 runs (3 to 4 atoms): 61 to 93 s each on 8 vCPUs (AMD EPYC).", "HSE06-D3(BJ) single point in our DFT code, with a search for lower electronic states (97 atoms): 1,048 s on 16 vCPUs (Intel Xeon).", "ωB97M-V single point in our DFT code, with a search for lower electronic states (97 atoms): 975 s on 16 vCPUs (AMD EPYC)."]}